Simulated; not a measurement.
{"formula": "C15H26O3S", "space_group": "P1", "property": "band gap", "method": {"name": "HSE06, without phonons or spin–orbit coupling, but for the values that name the coupling", "program": "dft", "known_error": "In our tests on crystals of molecules or rare-gas atoms, HSE06's gap was 2 to 4.6 eV narrower than our G₀W₀'s and 3.8 narrower than one measured band gap, though 0.3 above one edge of absorption."}, "notes": ["Coordinates of k are in the reciprocal axes of the conventional cell."], "caution": "The crystal's structure or ground state is in some doubt; see the notes after the results.", "values": {"band_gap_eV": 5.86, "gap_type": "indirect", "valence_top_at": "zone-boundary point k = (0.5, 0.5, 0)", "conduction_bottom_at": "zone-boundary point k = (0, 0.5, 0.5)", "least_direct_gap_eV": 5.93, "least_direct_gap_at": "zone-boundary point k = (0.5, 0.5, 0)", "band_gap_with_spin_orbit_eV": 5.86}, "structure": {"cell": {"a": 5.3, "b": 6.236, "c": 11.814, "alpha": 85.74, "beta": 91.07, "gamma": 66.35}, "sites": [["C", "1a", 0, 0, 0], ["C", "1a", -0.0325, 0.2079, 0.0698], ["C", "1a", -0.0108, 0.2473, 0.6821], ["C", "1a", 0.0968, 0.8268, 0.7481], ["C", "1a", 0.0963, 0.0593, 0.7826], ["C", "1a", 0.1578, 0.9378, 0.5445], ["C", "1a", 0.1572, 0.1696, 0.578], ["C", "1a", 0.265, 0.7485, 0.6439], ["C", "1a", 0.4561, 0.626, 0.2664], ["C", "1a", 0.5158, 0.2109, 0.3243], ["C", "1a", 0.4803, 0.4468, 0.3658], ["C", "1a", 0.7217, 0.301, 0.1446], ["C", "1a", 0.6988, 0.5324, 0.1904], ["C", "1a", 0.7537, 0.1207, 0.2451], ["C", "1a", 0.9145, 0.1401, 0.8825], ["H", "1a", -0.0509, 0.0829, 0.2923], ["H", "1a", -0.0535, 0.9639, 0.5185], ["H", "1a", -0.0054, 0.4109, 0.7075], ["H", "1a", 0.2131, 0.8707, 0.0047], ["H", "1a", 0.1559, 0.1916, 0.1154], ["H", "1a", 0.1794, 0.692, 0.8195], ["H", "1a", 0.0745, 0.3064, 0.5073], ["H", "1a", 0.2605, 0.5835, 0.6204], ["H", "1a", 0.2649, 0.6669, 0.2156], ["H", "1a", 0.2824, 0.8813, 0.471], ["H", "1a", 0.3247, 0.2297, 0.2791], ["H", "1a", 0.3696, 0.148, 0.5972], ["H", "1a", 0.4552, 0.4481, 0.0173], ["H", "1a", 0.4732, 0.8803, 0.8522], ["H", "1a", 0.2987, 0.5128, 0.4166], ["H", "1a", 0.4811, 0.7121, 0.6653], ["H", "1a", 0.4435, 0.7909, 0.2973], ["H", "1a", 0.5507, 0.0803, 0.3966], ["H", "1a", 0.677, 0.6622, 0.1194], ["H", "1a", 0.6972, 0.1855, 0.859], ["H", "1a", 0.7675, 0.9565, 0.2131], ["H", "1a", 0.6582, 0.4223, 0.4224], ["H", "1a", 0.8651, 0.912, 0.0241], ["H", "1a", 0.7728, 0.2818, 0.6621], ["H", "1a", 0.8821, 0.8527, 0.73], ["H", "1a", 0.8919, 0.4997, 0.2385], ["O", "1a", 0.3693, 0.0358, 0.8126], ["O", "1a", 0.4741, 0.3341, 0.0815], ["O", "1a", 0.6357, 0.5989, 0.9252], ["S", "1a", 0.9264, 0.4056, 0.9372]], "relaxed_in": "r²SCAN+rVV10", "starting_structure": "a measured one from the Crystallography Open Database"}, "ground_state": {"method": "r²SCAN+rVV10", "program": "dft", "energy_above_hull_meV_per_atom": 114, "band_gap_eV": 4.73, "magnetic_order": "none"}, "notes_on_the_results": {"notes": ["Spin–orbit coupling doesn't change the gap in r²SCAN on this structure, and so is taken not to change HSE06's.", "The remaining notes are on the crystal's structure and ground state.", "The crystal's relaxation moved far from the starting structure.", "Its volume ends 8% smaller than in the measured structure from which it began. The calculation leaves out thermal and zero-point expansion."]}, "run_times": {"this_property": ["HSE06 single point with band energies (45 atoms, 18 k-points, bands at 6 k-points): 35 s on 16 vCPUs (AMD EPYC).", "r²SCAN single point, 2 runs (45 atoms): 11 s (32 k-points) and 25 s (126 k-points) on 16 vCPUs (AMD EPYC).", "r²SCAN single point with band energies, 3 runs (45 atoms, 32 k-points): from 17 s (bands at 45 k-points) to 23 s (bands at 134 k-points) on 16 vCPUs (AMD EPYC), summing to 62 s.", "r²SCAN+SOC single point with band energies (45 atoms, 32 k-points, with a search for the band edges over many further k-points): 1.7 min on 16 vCPUs (AMD EPYC).", "Together these used 62 vCPU-minutes.", "Of these, the runs added for a study of the band edges with spin–orbit coupling (methods run: r²SCAN, r²SCAN+SOC) used 53 vCPU-minutes.", "A calculation may also rest on runs that weren't added for it."]}}